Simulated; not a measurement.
{"formula": "YRuGa5", "space_group": "P4/mmm", "property": "Mössbauer parameters", "of": {"nucleus": "99Ru"}, "method": {"name": "r²SCAN", "program": "dft", "known_error": "In our tests its isomer shifts missed 11 measured ones by 0.06 mm/s on average, of a range of 1.9."}, "notes": ["The parameters are for atoms at rest. Velocities are for the γ ray of 89.4 keV. The coupling is eQVzz, for the excited level's tabulated quadrupole moment Q of +231 mb (Stone, IAEA, INDC(NDS)-0833, 2021).", "The isomer shift is against Ru metal, from the density at the nucleus by a straight line that is fitted to the measured shifts of 11 sites. Four of those are complex ions, which we calculated in salts of our own choice. We haven't compared this nucleus's calculated couplings with measured ones."], "caution": "Some of these results are doubtful; see the notes after them.", "structure": {"cell": {"a": 4.287, "c": 6.862}, "sites": [["Y", "1a", 0, 0, 0], ["Ru", "1b", 0, 0, 0.5], ["Ga", "1c", 0.5, 0.5, 0], ["Ga", "4i", 0, 0.5, 0.3067]], "relaxed_in": "r²SCAN", "starting_structure": "a calculated one from the Alexandria database"}, "values": {"sites": {"Ru": {"isomer_shift_mm_per_s": -0.34, "quadrupole_coupling_mm_per_s": 0.02}}}, "ground_state": {"method": "r²SCAN", "program": "dft", "energy_above_hull_meV_per_atom": 41, "magnetic_order": "none"}, "notes_on_the_results": {"notes": ["At Ru, a coarser mesh of k-points changes the quadrupole coupling by 0.01 mm/s.", "So its gradient, in 10²¹ V/m², isn't given as a value: Vzz = +0.31 along c and η = 0.", "By Löwdin's projections, Ru's d orbitals hold 7.60 electrons, and dxy + dx²−y² − (dxz + dyz)/2 − dz² is +0.03, with z along the axis of Vzz. These counts move charge from anions to cations, so they compare only between sites with like neighbours, and to about 0.03 electron. A positive imbalance makes Vzz more positive, but uneven p orbitals, which aren't counted, often outweigh it."]}, "run_times": {"this_property": ["r²SCAN single point with electric field gradients (7 atoms, 3,072 k-points): 11 s on 16 vCPUs (AMD EPYC).", "r²SCAN single point with electric field gradients (7 atoms, 1,452 k-points): 22 s on 4 vCPUs (AMD EPYC).", "r²SCAN single point (7 atoms, 640 k-points): 11 s on 4 vCPUs (AMD EPYC).", "Together these used 5.1 vCPU-minutes."]}}